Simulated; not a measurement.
{"material": "amorphous Be₂La₂O₅ on Si₃Ge", "family": "amorphous insulators on silicon, germanium and other cubic channels", "design": {"channel": "Si3Ge", "host": "La", "guest": "Be", "share": 0.5, "nitrogen": 0}, "what": "one cell of amorphous Be₂La₂O₅", "formula": "Be24La24O60", "method": "Quenched from the melt with the learned potential PET-MAD, which also gave the vibrations, and relaxed with its cell in r²SCAN (our DFT code). The gap with vibrations is from one snapshot, so its difference from the gap at rest is noisy. A gap is at Γ. It passes over one filled level for every 20 anions, and up to as many empty ones that are spread over fewer than ten atoms. The optical permittivity is from r²SCAN in VASP.", "check_against_measurements": {"summary": "This method failed its check, against internal photoemission from one group on 12 channels and photoemission from seven groups on silicon. Between channels, a change in the insulator's conduction edge over the channel's valence edge was 0.68 eV off (root mean square), where 0.5 was allowed and predicting no change gives 0.70. A change of insulator was 0.69 eV off for electrons, against 0.64, and 0.87 for holes, against 0.92. Without silica, both were about twice as far off as predicting no change. Against internal photoemission, the conduction edges of insulators other than silica lay 0.5 eV too low on silicon, on average, and 0.5 eV too high on germanium. Barriers for holes were 0.7 eV too high on average, and Al₂O₃'s and HfO₂'s on silicon 0.9 to 2.3 eV too high. Nine of the alloy channels weren't compared, SiGe among them. The channel's gap, which the barrier for electrons subtracts, is unchecked, as are the density, the permittivity and the bonds.", "properties": {}}, "caveats": ["By our own rule, a cell is partly crystallised if its cations' strongest Bragg peak is over half a perfect crystal's. Glassy ones have 0.15 to 0.4 of it, and some lie between.", "The hybrid's gaps of these glasses can miss those of real films by about 2 eV either way. Silica's is 9.9 eV against a measured 8.9 (Afanas'ev and Stesmans, 2000)."], "quench_ps": 14.1, "partly_crystallised": false, "density_g_cm3": 5.458, "optical_permittivity_zz": 3.936, "gap_ev": {"r2scan": 4.241, "hse06": 5.346, "dielectric_dependent_pbe0": 6.141, "dielectric_dependent_pbe0_with_vibrations": 5.888}, "cations": {"Be": {"anions_around": 3.708, "median_bond_angstrom": 1.621}, "La": {"anions_around": 7.667, "median_bond_angstrom": 2.538}}, "largest_force_left_ev_angstrom": 0.045, "structure_from_learned_potential": {"lattice_angstrom": [[11.133, 0.0, 0.0], [0.0, 11.133, 0.0], [0.0, 0.0, 11.133]], "sites_fractional": [["O", 0.1882, 0.4539, 0.8262], ["Be", 0.9617, 0.5781, 0.5895], ["O", 0.4853, 0.0096, 0.3004], ["O", 0.0789, 0.1297, 0.1175], ["Be", 0.2944, 0.7879, 0.695], ["Be", 0.17, 0.5639, 0.7269], ["O", 0.3295, 0.929, 0.7472], ["La", 0.6299, 0.2134, 0.2346], ["Be", 0.7121, 0.6119, 0.591], ["O", 0.7903, 0.2348, 0.4338], ["O", 0.7476, 0.947, 0.7836], ["La", 0.5734, 0.5964, 0.2508], ["Be", 0.3177, 0.9682, 0.6002], ["La", 0.5317, 0.2648, 0.8359], ["O", 0.2142, 0.6115, 0.3818], ["O", 0.4124, 0.7183, 0.1107], ["Be", 0.0702, 0.4936, 0.0591], ["Be", 0.0948, 0.3028, 0.4263], ["O", 0.6071, 0.2066, 0.0358], ["O", 0.8203, 0.8089, 0.0217], ["O", 0.0048, 0.5193, 0.1968], ["O", 0.8699, 0.2677, 0.1646], ["O", 0.5166, 0.0528, 0.8306], ["O", 0.4063, 0.493, 0.1552], ["O", 0.4198, 0.7171, 0.691], ["Be", 0.3737, 0.7948, 0.2173], ["La", 0.5992, 0.3794, 0.5144], ["La", 0.1707, 0.2263, 0.9165], ["O", 0.8313, 0.5468, 0.5467], ["O", 0.7356, 0.0307, 0.2279], ["O", 0.7046, 0.6828, 0.7092], ["O", 0.419, 0.775, 0.348], ["O", 0.4493, 0.9628, 0.5212], ["Be", 0.4586, 0.0692, 0.426], ["La", 0.8291, 0.3352, 0.9716], ["La", 0.9653, 0.994, 0.0093], ["La", 0.7134, 0.0784, 0.5492], ["O", 0.0441, 0.6716, 0.5251], ["O", 0.3088, 0.0322, 0.9727], ["O", 0.6428, 0.8754, 0.3984], ["La", 0.2911, 0.3198, 0.6228], ["O", 0.6629, 0.416, 0.293], ["Be", 0.1018, 0.7538, 0.6387], ["La", 0.5543, 0.8731, 0.7208], ["O", 0.0641, 0.8162, 0.9668], ["O", 0.6113, 0.5996, 0.4963], ["O", 0.9786, 0.8542, 0.2835], ["O", 0.1868, 0.7063, 0.7497], ["La", 0.2853, 0.0778, 0.1804], ["Be", 0.3435, 0.5926, 0.0719], ["O", 0.3559, 0.3513, 0.9764], ["La", 0.907, 0.3205, 0.6328], ["Be", 0.5389, 0.758, 0.0508], ["Be", 0.3864, 0.292, 0.3669], ["O", 0.0521, 0.4357, 0.4707], ["O", 0.6335, 0.645, 0.0501], ["Be", 0.1345, 0.5574, 0.4914], ["La", 0.1684, 0.8245, 0.3723], ["O", 0.1937, 0.5866, 0.0876], ["Be", 0.4975, 0.886, 0.3975], ["O", 0.2481, 0.0848, 0.5725], ["O", 0.6701, 0.25, 0.659], ["La", 0.6458, 0.9961, 0.9904], ["La", 0.8751, 0.429, 0.3198], ["O", 0.3305, 0.1877, 0.7823], ["O", 0.246, 0.2638, 0.4129], ["O", 0.8162, 0.1202, 0.9235], ["La", 0.0513, 0.0171, 0.6511], ["Be", 0.0269, 0.2648, 0.1563], ["O", 0.3951, 0.2704, 0.2161], ["O", 0.9849, 0.3289, 0.8232], ["Be", 0.3677, 0.0506, 0.8349], ["O", 0.0483, 0.2891, 0.2952], ["O", 0.7843, 0.681, 0.2355], ["O", 0.4101, 0.4252, 0.4178], ["Be", 0.7257, 0.746, 0.1111], ["Be", 0.8139, 0.0674, 0.7962], ["La", 0.9845, 0.7086, 0.1298], ["Be", 0.2982, 0.4667, 0.9125], ["Be", 0.0341, 0.466, 0.8373], ["Be", 0.402, 0.363, 0.1076], ["O", 0.3645, 0.5856, 0.9293], ["O", 0.2257, 0.8381, 0.5737], ["O", 0.979, 0.5361, 0.9541], ["La", 0.2115, 0.4516, 0.2566], ["Be", 0.1893, 0.1334, 0.4567], ["O", 0.0624, 0.0609, 0.8496], ["O", 0.526, 0.8127, 0.9201], ["La", 0.556, 0.5872, 0.8461], ["O", 0.2611, 0.868, 0.1854], ["O", 0.4855, 0.2032, 0.4391], ["O", 0.6756, 0.4223, 0.8731], ["O", 0.0952, 0.3548, 0.0693], ["Be", 0.6385, 0.9325, 0.2624], ["La", 0.8903, 0.7235, 0.8271], ["O", 0.6132, 0.8418, 0.151], ["O", 0.8714, 0.1237, 0.6848], ["O", 0.0047, 0.5433, 0.7165], ["La", 0.3928, 0.6187, 0.5124], ["O", 0.4654, 0.4186, 0.6829], ["O", 0.8812, 0.9758, 0.4837], ["La", 0.8323, 0.784, 0.4188], ["La", 0.9428, 0.0919, 0.3225], ["La", 0.2697, 0.8111, 0.9492], ["O", 0.053, 0.1995, 0.5156], ["O", 0.1592, 0.0397, 0.355], ["O", 0.9878, 0.8232, 0.6843], ["O", 0.2236, 0.525, 0.6013]]}, "structure_after_r2scan": {"lattice_angstrom": [[10.724, -0.138, -0.055], [-0.138, 11.233, 0.002], [-0.055, 0.002, 11.392]], "sites_fractional": [["O", 0.1962, 0.4495, 0.8136], ["Be", 0.9525, 0.5653, 0.5948], ["O", 0.4274, 0.0167, 0.3246], ["O", 0.062, 0.1275, 0.1139], ["Be", 0.2954, 0.7832, 0.6989], ["Be", 0.1688, 0.5635, 0.7213], ["O", 0.3285, 0.9272, 0.7423], ["La", 0.6266, 0.217, 0.2375], ["Be", 0.7153, 0.6119, 0.5994], ["O", 0.7829, 0.2295, 0.4248], ["O", 0.7713, 0.9371, 0.8365], ["La", 0.5698, 0.5982, 0.2515], ["Be", 0.3367, 0.955, 0.6005], ["La", 0.5376, 0.2656, 0.8317], ["O", 0.2028, 0.6211, 0.3761], ["O", 0.4137, 0.7165, 0.1111], ["Be", 0.0709, 0.4931, 0.0578], ["Be", 0.0953, 0.3022, 0.4284], ["O", 0.5672, 0.205, 0.049], ["O", 0.8459, 0.781, 0.037], ["O", 0.9918, 0.5176, 0.1813], ["O", 0.8588, 0.2733, 0.1704], ["O", 0.5259, 0.0553, 0.8083], ["O", 0.4093, 0.4886, 0.1472], ["O", 0.4253, 0.7169, 0.6971], ["Be", 0.3684, 0.7919, 0.2125], ["La", 0.6032, 0.3919, 0.5115], ["La", 0.167, 0.2203, 0.9175], ["O", 0.8177, 0.5193, 0.5611], ["O", 0.745, 0.0341, 0.1938], ["O", 0.7173, 0.6817, 0.715], ["O", 0.4204, 0.7811, 0.3412], ["O", 0.4769, 0.9523, 0.5349], ["Be", 0.4155, 0.0762, 0.4532], ["La", 0.8398, 0.3472, 0.9806], ["La", 0.9384, 0.9866, 0.0052], ["La", 0.6921, 0.0853, 0.5402], ["O", 0.0296, 0.6627, 0.5281], ["O", 0.3302, 0.028, 0.9654], ["O", 0.6475, 0.9021, 0.3718], ["La", 0.2879, 0.3342, 0.6246], ["O", 0.6578, 0.4173, 0.2957], ["Be", 0.0983, 0.7491, 0.6312], ["La", 0.5751, 0.8658, 0.7292], ["O", 0.0713, 0.8206, 0.9686], ["O", 0.6192, 0.6234, 0.4981], ["O", 0.9828, 0.8553, 0.3021], ["O", 0.1787, 0.7043, 0.7506], ["La", 0.2835, 0.0805, 0.1751], ["Be", 0.3444, 0.5896, 0.069], ["O", 0.356, 0.3489, 0.9714], ["La", 0.8979, 0.3125, 0.6395], ["Be", 0.5463, 0.7541, 0.0499], ["Be", 0.3862, 0.2972, 0.372], ["O", 0.052, 0.4323, 0.4691], ["O", 0.6366, 0.6407, 0.0521], ["Be", 0.1287, 0.5622, 0.486], ["La", 0.1875, 0.8528, 0.3786], ["O", 0.1944, 0.5834, 0.0894], ["Be", 0.4979, 0.9037, 0.3867], ["O", 0.2835, 0.0647, 0.5314], ["O", 0.6772, 0.2651, 0.6526], ["La", 0.6177, 0.0098, 0.9947], ["La", 0.8763, 0.4311, 0.3196], ["O", 0.3186, 0.1809, 0.7712], ["O", 0.2469, 0.2709, 0.4204], ["O", 0.7895, 0.146, 0.9197], ["La", 0.0423, 0.016, 0.655], ["Be", 0.0217, 0.263, 0.1582], ["O", 0.3847, 0.2758, 0.221], ["O", 0.9885, 0.3217, 0.8229], ["Be", 0.3695, 0.0488, 0.8224], ["O", 0.0495, 0.2885, 0.2959], ["O", 0.7828, 0.6798, 0.2484], ["O", 0.4109, 0.4384, 0.4133], ["Be", 0.7389, 0.7311, 0.1148], ["Be", 0.8071, 0.0701, 0.8084], ["La", 0.0154, 0.7167, 0.1485], ["Be", 0.3016, 0.4626, 0.908], ["Be", 0.0409, 0.4572, 0.8322], ["Be", 0.4044, 0.3576, 0.103], ["O", 0.3644, 0.5841, 0.93], ["O", 0.2358, 0.822, 0.574], ["O", 0.9899, 0.5291, 0.9438], ["La", 0.2159, 0.4528, 0.2601], ["Be", 0.1911, 0.1373, 0.4518], ["O", 0.0474, 0.0566, 0.8506], ["O", 0.5256, 0.8114, 0.9223], ["La", 0.5607, 0.5854, 0.8497], ["O", 0.2508, 0.8624, 0.1795], ["O", 0.4848, 0.209, 0.4461], ["O", 0.6756, 0.4208, 0.8824], ["O", 0.0917, 0.3523, 0.0697], ["Be", 0.6731, 0.9226, 0.2397], ["La", 0.9199, 0.7163, 0.8392], ["O", 0.6232, 0.8396, 0.1413], ["O", 0.8532, 0.1103, 0.6872], ["O", 0.0066, 0.5324, 0.7149], ["La", 0.3944, 0.6369, 0.5097], ["O", 0.4705, 0.4228, 0.6868], ["O", 0.8718, 0.9795, 0.4878], ["La", 0.8331, 0.7853, 0.4294], ["La", 0.9357, 0.091, 0.3201], ["La", 0.2803, 0.8122, 0.9457], ["O", 0.0631, 0.1957, 0.5225], ["O", 0.1502, 0.0553, 0.3442], ["O", 0.9862, 0.8237, 0.6736], ["O", 0.2248, 0.5353, 0.596]]}, "run_times": ["r²SCAN and HSE06 on the channel's crystal in our DFT code (8 atoms): 120 s on 16 vCPUs (Intel Xeon).", "melt, quench and vibrations of the glass with PET-MAD, 6 runs (108 atoms): 2,300 to 4,019 s each on 4 vCPUs (AMD EPYC).", "r²SCAN relaxation of the glass in our DFT code, 6 runs (108 atoms): 173 to 615 s each on 16 vCPUs (AMD EPYC, Intel Xeon).", "levels of the glass in our DFT code, once with HSE06 and twice with dielectric-dependent PBE0, 6 runs (108 atoms): 226 to 389 s each on 16 vCPUs (AMD EPYC, Intel Xeon).", "melt and quench of the insulator on the channel with PET-MAD, 10 runs (230 atoms): 471 to 2,095 s each on 16 vCPUs (AMD EPYC, Intel Xeon).", "r²SCAN relaxation of the stack in our DFT code, 10 runs (230 atoms): 203 to 580 s each on 16 vCPUs (Intel Xeon)."]}